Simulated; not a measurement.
{"formula": "BaCd2F7", "space_group": "I4/mmm", "property": "relaxed structure and formation energy", "method": {"name": "r²SCAN", "program": "dft", "known_error": "On oxides and halides in our tests, it missed measured formation enthalpies by 0.07 eV per atom and volumes by 1% on average. Its competing phases and elements may have used any of our builds. Put on one zero, their energies agreed within 0.13 meV per atom in nine of ten, but about one magnetic run in fifty ended in another state."}, "notes": ["A learned potential took the relaxation's first steps, and DFT finished it. No distortion of lower symmetry was looked for, except any that an order of spins or orbitals brings, so the crystal may be unstable against one.", "The hull is built from a list of measured and predicted phases of these elements, in the same method. Most of those were relaxed by a learned potential and then loosely by DFT, which in a few left the potential's cell as it was.", "The states at the Fermi level are averaged over about 0.1 eV.", "A label such as F1 counts that element's sites, in the structure's order.", "The formation energy is relative to bcc Ba, hcp Cd and F₂ molecules.", "Our list of phases has no other structure of this formula, so none was compared.", "r²SCAN can give a metal moments that are too large, or that the real one lacks, and can choose the wrong order."], "caution": "Some of these results are doubtful; see the notes after them.", "values": {"formation_energy_eV_per_atom": -2.706, "energy_above_hull_meV_per_atom": 51, "cohesive_energy_eV_per_atom": 3.74, "band_gap_eV": 0.0, "states_at_fermi_level_per_eV_per_atom": 0.85, "unenhanced_sommerfeld_coefficient_mJ_per_K2_per_mol_of_atoms": 2.0, "density_g_per_cm3": 6.01, "volume_Å3_per_atom": 13.69, "magnetic_order": "ferromagnetic", "kind_of_order_is_decided_in_this_method": true, "net_moment_μB_per_formula_unit": 1.0, "dimensions_of_bonding": 3, "is_polar": false, "nearest_neighbours_Å": {"Cd–F": 2.3, "Ba–F": 2.74}, "neighbours": {"Ba": "12 F (4 at 2.74 and 8 at 2.75 Å) [BaF₁₂ cuboctahedron]", "Cd": "8 F (4 at 2.30 and 4 at 2.37 Å) [CdF₈ cube]", "F1": "4 Ba at 2.74 Å", "F2": "4 Cd at 2.37 Å", "F3": "2 Cd at 2.30 Å (115° apart) and 2 Ba at 2.75 Å"}, "shortest_distances_of_other_pairs_Å": {"Cd–Cd": 3.88, "Ba–Ba": 3.88}, "lowest_mixture_of_other_formulas": [{"formula": "CdF2", "space_group": "Fm-3m", "share_of_atoms": 0.6, "formation_energy_eV_per_atom": -2.495, "structure_is_from": "the Materials Project"}, {"formula": "BaF2", "space_group": "Fm-3m", "share_of_atoms": 0.3, "formation_energy_eV_per_atom": -4.183, "structure_is_from": "the Materials Project"}, {"formula": "F2", "space_group": "C2/c", "share_of_atoms": 0.1, "formation_energy_eV_per_atom": -0.048, "structure_is_from": "the Materials Project"}], "energy_above_that_mixture_meV_per_atom": 51}, "structure": {"cell": {"a": 3.877, "c": 18.218}, "sites": [["Ba", "2a", 0, 0, 0], ["Cd", "4e", 0, 0, 0.3252], ["F", "2b", 0, 0, 0.5], ["F", "4d", 0, 0.5, 0.25], ["F", "8g", 0, 0.5, 0.1073]], "relaxed_in": "r²SCAN", "before_relaxation": {"source": "a calculated one from the Alexandria database", "space_group": "I4/mmm", "cell": {"a": 3.946, "c": 18.579}, "sites": [["Ba", "2a", 0, 0, 0], ["Cd", "4e", 0, 0, 0.325], ["F", "2b", 0, 0, 0.5], ["F", "4d", 0, 0.5, 0.25], ["F", "8g", 0, 0.5, 0.107]]}}, "notes_on_the_results": {"notes": ["Through its 12 F, Ba shares faces with 4 Ba, edges with 8 Cd, and corners with 4 Ba. Through its 8 F, Cd shares edges with 4 Ba and 8 Cd.", "The crystal's carriers and moments are those of holes in its anions' p bands. A functional without exact exchange spreads such holes too far, and so can a hybrid on the same symmetric structure. A real crystal would probably trap them, on single anions or in bonds between two, and not be a magnetic metal."]}, "run_times": {"relaxation_and_ground_state": ["The learned potential PET-MAD, first guess at the structure, which DFT may not use (10 atoms): 11 s on 4 vCPUs (AMD EPYC).", "r²SCAN single point, 7 runs: from 9 s (10 atoms, 128 k-points, light settings) to 35 s (20 atoms, 64 k-points, spin-polarised, light settings) on 4 vCPUs (Intel Xeon), summing to 2.5 min.", "r²SCAN single point, 6 runs (spin-polarised): from 11 s (40 atoms, 64 k-points, light settings) to 76 s (40 atoms, 196 k-points) on 16 vCPUs, summing to 2.7 min.", "r²SCAN relaxation, 2 runs (spin-polarised): 14 s (20 atoms, 144 k-points, 4 steps) and 18 s (10 atoms, 288 k-points, 5 steps) on 16 vCPUs (Intel Xeon).", "r²SCAN single point with band energies, 2 runs (10 atoms, 784 k-points, spin-polarised): 15 s (bands at 14 k-points) and 18 s (bands at 157 k-points) on 16 vCPUs (Intel Xeon).", "Together these used 71 vCPU-minutes."]}}